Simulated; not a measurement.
{"title": "GeCl₃* + H* → GeCl₂* + HCl(g), at the two atoms of one dimer (Si–GeCl₃ and Si–H) on otherwise H-covered Si(001)-2×1", "sort": "elimination from an adsorbed fragment", "process": "epitaxy on Si from the vapour, or its doping, pretreatment or contamination", "equation": "GeCl₃* + H* → GeCl₂* + HCl(g)", "surface": "H-covered Si(001)-2×1: rows of dimers, eight to a cell. Each dangling bond bears H, except at the reacting site. The site is the two atoms of one dimer (Si and Si), of which the first bears GeCl₃ and the second H. In the equation, * marks a group on the surface.", "series": [{"series": "elimination from an adsorbed fragment, as the reaction changes (crystal: Si; face: (001)-2×1; cover of the other sites: H; site: the two atoms of one dimer)", "what_changes": "the reaction", "here": "GeCl₃* + H* → GeCl₂* + HCl(g), at the two atoms of one dimer (Si–GeCl₃ and Si–H)"}, {"series": "elimination from an adsorbed fragment, as the crystal changes (reaction: GeCl₃* + H* → GeCl₂* + HCl(g); face: (001)-2×1; cover of the other sites: H; site: the two atoms of one dimer)", "what_changes": "the crystal", "here": "Si, at the two atoms of one dimer (Si–GeCl₃ and Si–H)"}, {"series": "elimination from an adsorbed fragment, as the face changes (reaction: GeCl₃* + H* → GeCl₂* + HCl(g); crystal: Si; cover of the other sites: H)", "what_changes": "the face", "here": "(001)-2×1, at the two atoms of one dimer (Si–GeCl₃ and Si–H)"}, {"series": "elimination from an adsorbed fragment, as the site changes (reaction: GeCl₃* + H* → GeCl₂* + HCl(g); crystal: Si; face: (001)-2×1; cover of the other sites: H)", "what_changes": "the site", "here": "at the two atoms of one dimer (Si–GeCl₃ and Si–H)"}, {"series": "elimination from an adsorbed fragment, as the site's atoms change (reaction: GeCl₃* + H* → GeCl₂* + HCl(g); crystal: Si; face: (001)-2×1; cover of the other sites: H; site: the two atoms of one dimer)", "what_changes": "the site's atoms", "here": "at the two atoms of one dimer (Si–GeCl₃ and Si–H)"}], "method": {"slab": "The slab has 7 atomic layers, and was built at the bulk's r²SCAN+rVV10 lattice constants. Its lowest two layers are held, as is the underside's ending of H. The top's reconstruction and cover were chosen, and weren't tested against others. For this record DFT relaxed all but the 64 held atoms of the slab's 163 (GeSi₁₁₂H₄₇Cl₃), in a periodic cell of 15.37 by 15.37 Å at 90° (2.36 nm²) that is 25 Å high. Any DFT that went into making the slab beforehand, as for its lattice constants, was done in our DFT code, another plane-wave PAW code.", "dft": "Plane-wave PAW DFT in VASP 6.6.1, with a cutoff of 500 eV, the single k-point (0.25, 0.25), Gaussian smearing of 0.02 eV and a dipole correction. Each gas is one molecule in a box, at the same cutoff. The PAW datasets are VASP's Cl_h, Ge_d, H_GW and Si, whose projectors are applied in real space on slabs. Structures were converged on r²SCAN+rVV10's own forces, to 0.03 eV/Å unless a doubt says otherwise, by our optimiser, in which a learned potential only chooses the next point. Each energy is then a single point from a fresh start, with its total moment held at a whole number. Where a closed shell on a slab had orbitals that polarise easily, or a narrow gap, a start with opposed moments was tried too, and a triplet if that won, if the gap was narrow or, in r²SCAN+rVV10, if one atom had filled and empty levels close together. A molecule with a small gap was tried at other total moments. Other methods began from r²SCAN+rVV10's moments, and on a slab kept an open shell's total. The lowest state is given, and that search can miss a lower one. The values in HSE06-D3(BJ), rev-vdW-DF2 and RPBE are such single points on r²SCAN+rVV10's structures, and not those methods' own minima or saddles. RPBE has no dispersion term, so can put a state that dispersion binds, as it does a large adsorbed molecule, far too high. Short launches in RPBE start each run, seed its spins, and print the charges of r²SCAN+rVV10's orbitals, which they then hold still. Their energies and forces, of which VASP can warn, aren't used.", "search": "Paths were searched with the potential PET-MAD (PET-MAD-S 1.6, learned from r²SCAN without spin), with D3(BJ) added. From 6 choices of reacting atoms it relaxed 96 poses with the bonds half made, tried to climb from 8 of them to saddles, and drove the bonds from 10 other starts, and found 9 paths, repeats included. The choices were of these sorts: the group's Cl leaves with the other site's H; the group's Cl leaves with the other site's H, and its Ge atom bonds to that site. 3 of the lowest paths were then tried in DFT. The record gives one that runs downhill from the gas if there is one, and otherwise the lowest, preferring those without side reactions. Each saddle has a negative curvature in DFT, and was followed down on both sides. A lower path, or another reaction altogether, may exist.", "clusters": "A value “on a cluster” is the slab's in HSE06-D3(BJ), plus the named method's less HSE06-D3(BJ)'s on H9Cl3GeSi4, which is cut from each structure around the reacting atoms, with H on its 8 cut bonds. A gas is its own cluster. Those runs are PySCF's, all-electron and scalar-relativistic (X2C), with density fitting and no counterpoise correction. The functionals are in x2c-TZVPPall with added diffuse functions, and the VV10 and rVV10 terms are evaluated on densities that were converged without them. CCSD(T) is on restricted Hartree–Fock orbitals in x2c-TZVPPall, with a frozen core, and without the empty natural orbitals that MP2 and HSE06 hardly fill. MP2 adds those orbitals and the step to x2c-QZVPPall with diffuse functions, without extrapolating. Whatever the cluster leaves out, such as most of a molecule's binding by dispersion, stays the hybrid's. As a test of the cut, the change from r²SCAN+rVV10 to HSE06-D3(BJ) in the barrier differs by 0.10 eV between cluster and slab, or 4% of that value. In six other cases, ωB97M-V's values on a cluster lay a mean 0.07 eV (6%) from its values on the whole slab in our DFT code, mostly binding more, and 0.19 eV (25%) for one adsorption.", "zero_point_terms": "They are harmonic, from the vibrations of 9 atoms at and around the reacting bonds, with all the others held. Each is for r²SCAN+rVV10's own states, and needn't suit a method whose value is between others. DFT's are from central differences of 0.03 Å, which soften the turning of an X–H, so that a free H₂'s or HF's reads up to about 200i cm⁻¹. "}, "known_errors": ["This sort of step hasn't been checked against measurements. Where 17 of our saddles' energies from the gas were set against experiments, mostly for small molecules on silicon and metals, r²SCAN+rVV10 was off by 0.38 eV on average (70% of their mean size), and too low in 16. On the same structures the error was 0.30 eV (55%) in rev-vdW-DF2, 0.28 eV (51%) in RPBE. These checks, and any counts of repeated searches, are from calculations in our DFT code, another code. On our DFT code's structures for 81 cases, VASP's barriers and energies differed from that code's by a mean 0.016 eV in r²SCAN+rVV10 (1.4% of their mean size), by 0.009 eV or less in HSE06-D3(BJ) and RPBE (under 1%), and by 0.031 eV in rev-vdW-DF2 (3%). In the 38 quickest of 64 cases that were repeated whole, r²SCAN+rVV10's values differed by a median 0.013 eV (1%). But three of those searches ended with another path or site, and had values up to fourfold, or 1.5 eV, apart.", "In 94 random steps of this kind, a second search with two to four times the tries found a path more than 0.1 eV lower, or one with no barrier, in 6, where barriers averaged 1.0 eV. Six slower ones hadn't ended, and neither search can find a mechanism that wasn't among its routes.", "In our DFT code, a finer k-mesh moved barriers and reaction energies by under 0.01 eV on average (under 1%), and by 0.17 eV at most.", "Energies are electronic ones, extrapolated to no smearing, with no zero-point, thermal or entropy terms and no spin–orbit coupling. They hold for this slab and coverage, and the slab's size wasn't varied for this case."], "doubts": ["Some of these results are doubtful; see the notes after them."], "reacting_bonds": {"site_and_mechanism": "the group's Cl leaves with the other site's H", "bonds_to_form": ["Cl163–H159"], "bonds_to_break": ["Ge160–Cl163", "Si12–H159"]}, "outcome": "One saddle was found on the path. The path's largest rise is from the surface before the step to the products apart.", "values": [{"quantity": "barrier", "definition": "The energy of the saddle less that of the surface before the step.", "eV": {"r²SCAN+rVV10": 2.84, "CCSD(T) on a cluster": 3.04, "HSE06-D3(BJ)": 2.74, "rev-vdW-DF2": 2.44, "RPBE": 2.34, "ωB97M-V on a cluster": 2.94}, "agreement": "The slab's 3 methods with dispersion span 0.40 eV, or 14% of r²SCAN+rVV10's value.", "zero_point_term_to_add_eV": {"r²SCAN+rVV10": -0.07}}, {"quantity": "reverse barrier", "definition": "The energy of the saddle less that of the path's end.", "eV": {"r²SCAN+rVV10": 0.02, "CCSD(T) on a cluster": 0.05, "HSE06-D3(BJ)": 0.02, "rev-vdW-DF2": 0.02, "RPBE": -0.11, "ωB97M-V on a cluster": 0.04}, "agreement": "The slab's 3 methods with dispersion span 0.00 eV.", "zero_point_term_to_add_eV": {"r²SCAN+rVV10": 0.0}}, {"quantity": "largest rise", "definition": "Each method's own largest rise from one state to a later one, between the reactants and the products, among the states that it calculated. In r²SCAN+rVV10 it's from the surface before the step to the products apart.", "eV": {"r²SCAN+rVV10": 3.15, "CCSD(T) on a cluster": 3.25, "HSE06-D3(BJ)": 3.09, "rev-vdW-DF2": 2.75, "RPBE": 2.51, "ωB97M-V on a cluster": 3.16}, "agreement": "The slab's 3 methods with dispersion span 0.40 eV, or 13% of r²SCAN+rVV10's value.", "zero_point_term_to_add_eV": {"r²SCAN+rVV10": -0.09}}, {"quantity": "reaction energy", "definition": "The energy of the products apart less that of the surface before the step. It's negative where the step releases energy. The surface after was relaxed from this path's end, and may not be in its lowest form.", "eV": {"r²SCAN+rVV10": 3.15, "CCSD(T) on a cluster": 3.25, "HSE06-D3(BJ)": 3.09, "rev-vdW-DF2": 2.75, "RPBE": 2.51, "ωB97M-V on a cluster": 3.16}, "agreement": "The slab's 3 methods with dispersion agree on the sign, and span 0.40 eV, or 13% of r²SCAN+rVV10's value. RPBE, without dispersion, has the same sign as r²SCAN+rVV10.", "zero_point_term_to_add_eV": {"r²SCAN+rVV10": -0.09}}, {"quantity": "reaction energy to the lowest product found", "definition": "The same equation's energy, to the lowest product of a separate search over sites and conformers, which a learned potential proposed and DFT relaxed. No path to that product was calculated. This case's series take this value. Its route or site, before it relaxed: the group's Cl leaves with the other site's H, and its Ge atom bonds to that site. In it Si12 is bonded to Si28, Si24, Ge160 and Si11; Ge160 is bonded to Cl162, Cl163, Si11 and Si12.", "eV": {"r²SCAN+rVV10": 2.08, "HSE06-D3(BJ)": 2.12, "rev-vdW-DF2": 1.95, "RPBE": 1.47}, "agreement": "The slab's 3 methods with dispersion agree on the sign, and span 0.17 eV, or 8% of r²SCAN+rVV10's value. RPBE, without dispersion, has the same sign as r²SCAN+rVV10."}, {"quantity": "reaction energy before anything leaves", "definition": "The energy of the path's end less that of the surface before the step.", "eV": {"r²SCAN+rVV10": 2.82, "CCSD(T) on a cluster": 3.0, "HSE06-D3(BJ)": 2.71, "rev-vdW-DF2": 2.42, "RPBE": 2.45, "ωB97M-V on a cluster": 2.9}, "agreement": "The slab's 3 methods with dispersion agree on the sign, and span 0.40 eV, or 14% of r²SCAN+rVV10's value. RPBE, without dispersion, has the same sign as r²SCAN+rVV10.", "zero_point_term_to_add_eV": {"r²SCAN+rVV10": -0.07}}, {"quantity": "desorption energy of what leaves", "definition": "The energy of the products apart less that of the path's end. It includes the surface's relaxation afterwards, and no barrier to it was searched for.", "eV": {"r²SCAN+rVV10": 0.34, "CCSD(T) on a cluster": 0.25, "HSE06-D3(BJ)": 0.38, "rev-vdW-DF2": 0.32, "RPBE": 0.06, "ωB97M-V on a cluster": 0.26}, "agreement": "The slab's 3 methods with dispersion agree on the sign, and span 0.06 eV, or 18% of r²SCAN+rVV10's value. RPBE, without dispersion, has the same sign as r²SCAN+rVV10.", "zero_point_term_to_add_eV": {"r²SCAN+rVV10": -0.02}}], "rate_constants": {"about": "log₁₀ of rates in s⁻¹ over one saddle at one site, by harmonic transition-state theory. Each takes its method's energies, and r²SCAN+rVV10's quantum vibrations of the atoms that the zero-point terms cover, with those under 50 cm⁻¹ raised to that. The spread is that of the methods with dispersion. It isn't the whole error, since tunnelling, other paths, anharmonic motion and the other atoms' entropy are left out. None is given where a barrier is too low for the theory, or from a molecule that the method binds by under 3kT. They haven't been checked against measurements, and aren't rates of growth or etching.", "tables": [{"of": "From the surface before the step over the saddle. The products lie above this saddle, so the whole step can be far slower.", "rates": [{"celsius": 400, "log10_per_second": {"r²SCAN+rVV10": -6.8, "CCSD(T) on a cluster": -8.3, "HSE06-D3(BJ)": -6.0, "rev-vdW-DF2": -3.8, "RPBE": -3.0, "ωB97M-V on a cluster": -7.6}, "spread_in_decades": 4.5}, {"celsius": 600, "log10_per_second": {"r²SCAN+rVV10": -2.0, "CCSD(T) on a cluster": -3.1, "HSE06-D3(BJ)": -1.4, "rev-vdW-DF2": 0.3, "RPBE": 0.9, "ωB97M-V on a cluster": -2.6}, "spread_in_decades": 3.4}, {"celsius": 800, "log10_per_second": {"r²SCAN+rVV10": 1.1, "CCSD(T) on a cluster": 0.1, "HSE06-D3(BJ)": 1.6, "rev-vdW-DF2": 2.9, "RPBE": 3.4, "ωB97M-V on a cluster": 0.6}, "spread_in_decades": 2.8}, {"celsius": 1000, "log10_per_second": {"r²SCAN+rVV10": 3.2, "CCSD(T) on a cluster": 2.3, "HSE06-D3(BJ)": 3.6, "rev-vdW-DF2": 4.7, "RPBE": 5.1, "ωB97M-V on a cluster": 2.8}, "spread_in_decades": 2.4}]}, {"of": "Backwards from the path's end over the saddle. The molecule can desorb instead, so this doesn't rank gases by how readily they react.", "rates": [{"celsius": 400, "log10_per_second": {"r²SCAN+rVV10": null, "CCSD(T) on a cluster": 11.7, "HSE06-D3(BJ)": null, "rev-vdW-DF2": null, "RPBE": null, "ωB97M-V on a cluster": 11.7}}, {"celsius": 600, "log10_per_second": {"r²SCAN+rVV10": null, "CCSD(T) on a cluster": 11.8, "HSE06-D3(BJ)": null, "rev-vdW-DF2": null, "RPBE": null, "ωB97M-V on a cluster": 11.8}}]}]}, "notes": ["HSE06-D3(BJ)'s exact exchange is on VASP's coarser grid (PRECFOCK = Fast). "], "states": {"about": "All of these are r²SCAN+rVV10's, unless a key names another method. An atom's number is its place in the cell, and a bonded neighbour is any atom within about 1.3 times the sum of the covalent radii, which at a saddle can be a mere contact. Energies count from the surface before the step, with any arriving gas far away. An imaginary wavenumber is from DFT's curvature along a direction that the optimiser's model gave, so its size is roughly a lower limit. Stiff vibrations are the harmonic ones above 1300 cm⁻¹, of the atoms around the reacting bonds alone. A slab's gap and edges are those of the whole thin slab at its k-points, surface states and underside included, so they aren't the material's own. Those points omit Γ, so they can overstate even the slab's gap, and serve only to compare states. Where a molecule has no bound empty level, its LUMO is a state of its box. The dipole is the whole cell's, and is positive where its positive end is on top. Bader's charges are left out where their basins were doubtful, and on a slab with covalent bonds between like atoms, where their signs can mislead. Hirshfeld's are on another scale, and are usually several times smaller. ", "in_order": [{"state": "the surface before the step", "is": "a minimum", "energy_eV": 0.0, "lengths_Å": {"Cl163–H159": 5.64, "Ge160–Cl163": 2.17, "Si12–H159": 1.49}, "stiff_vibrations_per_cm": [2171], "bonded_neighbours_Å": {"Si12": "H159 1.49, Si24 2.36, Si28 2.36, Si11 2.41", "H159": "Si12 1.49", "Ge160": "Cl162 2.15, Cl161 2.17, Cl163 2.17, Si11 2.39", "Cl163": "Ge160 2.17"}, "hirshfeld_charges_e": {"Si12": 0.08, "H159": -0.07, "Ge160": 0.3, "Cl163": -0.11}, "gap_eV": {"r²SCAN+rVV10": 1.95, "HSE06-D3(BJ)": 2.39}, "band_edges_from_the_vacuum_eV": {"r²SCAN+rVV10": {"highest_filled": -5.7, "lowest_empty": -3.75}, "HSE06-D3(BJ)": {"highest_filled": -5.94, "lowest_empty": -3.55}}, "dipole_e_Å": -0.21}, {"state": "the path's start", "is": "a minimum", "energy_eV": 0.02, "lengths_Å": {"Cl163–H159": 3.28, "Ge160–Cl163": 2.16, "Si12–H159": 1.49}}, {"state": "the saddle", "is": "a saddle", "energy_eV": 2.84, "lengths_Å": {"Cl163–H159": 1.35, "Ge160–Cl163": 5.49, "Si12–H159": 2.19}, "angles_deg": {"Ge160–Cl163–H159": 46, "Si12–H159–Cl163": 172}, "stiff_vibrations_per_cm": [2026], "bonded_neighbours_Å": {"Si12": "Si28 2.38, Si24 2.38, Si11 2.39", "H159": "Cl163 1.35", "Ge160": "Cl161 2.16, Cl162 2.16, Si11 2.44", "Cl163": "H159 1.35"}, "hirshfeld_charges_e": {"Si12": -0.05, "H159": 0.02, "Ge160": 0.35, "Cl163": -0.19}, "gap_eV": {"r²SCAN+rVV10": 0.68, "HSE06-D3(BJ)": 1.08}, "dipole_e_Å": -0.22}, {"state": "the path's end", "is": "a minimum", "energy_eV": 2.82, "lengths_Å": {"Cl163–H159": 1.34, "Ge160–Cl163": 6.26, "Si12–H159": 2.22}, "stiff_vibrations_per_cm": [2079], "bonded_neighbours_Å": {"Si12": "Si28 2.38, Si24 2.39, Si11 2.39", "H159": "Cl163 1.34", "Ge160": "Cl162 2.16, Cl161 2.16, Si11 2.44", "Cl163": "H159 1.34"}, "hirshfeld_charges_e": {"Si12": -0.07, "H159": 0.03, "Ge160": 0.35, "Cl163": -0.13}, "gap_eV": {"r²SCAN+rVV10": 0.71, "HSE06-D3(BJ)": 1.11}, "dipole_e_Å": -0.06}, {"state": "the surface after the step", "is": "a minimum", "bonded_neighbours_Å": {"Si12": "Si11 2.39, Si28 2.40, Si24 2.40", "Ge160": "Cl161 2.16, Cl162 2.16, Si11 2.44"}, "hirshfeld_charges_e": {"Si12": -0.1, "Ge160": 0.34}, "gap_eV": {"r²SCAN+rVV10": 0.71, "HSE06-D3(BJ)": 1.1}, "band_edges_from_the_vacuum_eV": {"r²SCAN+rVV10": {"highest_filled": -5.14, "lowest_empty": -4.43}, "HSE06-D3(BJ)": {"highest_filled": -5.32, "lowest_empty": -4.22}}, "dipole_e_Å": 0.15}, {"state": "the leaving gas", "is": "a molecule of HCl", "lengths_Å": {"Cl163–H159": 1.28}, "stiff_vibrations_per_cm": [2972], "bonded_neighbours_Å": {"H159": "Cl163 1.28", "Cl163": "H159 1.28"}, "hirshfeld_charges_e": {"H159": 0.11, "Cl163": -0.11}, "homo_lumo_gap_eV": {"r²SCAN+rVV10": 7.79, "HSE06-D3(BJ)": 8.31}}]}, "structures": {"about": "Positions in Å of the reacting groups and the atoms that hold them, with the vacuum along +z. The slab is periodic in its plane, so two bonded atoms may be printed a cell apart. The minima and saddles are r²SCAN+rVV10's.", "the path's start": "Si11 8.46 7.67 14.88; Si12 10.86 7.69 14.96; Si24 11.43 5.75 13.76; Si28 11.43 9.62 13.75; H159 11.34 7.70 16.37; Ge160 7.68 7.36 17.10; Cl161 7.24 9.14 18.23; Cl162 5.88 6.16 17.16; Cl163 9.11 6.23 18.27", "the saddle": "Si11 8.68 7.68 14.70; Si12 11.01 7.69 15.21; Si24 11.42 5.82 13.78; Si28 11.42 9.55 13.79; H159 11.79 7.15 17.18; Ge160 7.19 7.67 16.63; Cl161 6.01 9.36 17.26; Cl162 5.96 5.98 17.20; Cl163 12.32 6.65 18.31", "the path's end": "Si11 8.68 7.68 14.70; Si12 11.01 7.69 15.23; Si24 11.42 5.83 13.79; Si28 11.43 9.55 13.79; H159 12.26 6.82 16.84; Ge160 7.17 7.69 16.61; Cl161 5.98 9.38 17.22; Cl162 5.97 6.00 17.20; Cl163 13.15 6.10 17.53"}, "notes_on_the_results": {"doubts": ["On this path the group's Ge atom doesn't bond to the site that has lost its H. So the path's reaction energy, and any reverse barrier, are those of a form that lies well above the lowest product.", "At the saddle none of the step's own bonds is clearly forming or breaking: each is either well beyond a bond's length or little changed by the unstable mode, in which Cl163 moves most. So it's either a very loose saddle or that of another motion on the way, such as a group's turning. Values that rest on it are this path's, and a better path may lie lower.", "This path's product lies 1.1 eV above the lowest that was found in r²SCAN+rVV10, so the rise to it is this path's alone, and the step's may be far lower."]}, "run_times": ["relaxations with the learned potential PET-MAD and D3(BJ) (163 atoms): 51 s on 8 vCPUs (AMD EPYC).", "search for the step's paths with the learned potential PET-MAD and D3(BJ) (163 atoms): 3,638 s on 16 vCPUs (AMD EPYC).", "search for the lowest product with the learned potential PET-MAD and D3(BJ) (163 atoms): 280 s on 16 vCPUs (Intel Xeon).", "single points of a molecule or a capped cluster in HSE06-D3(BJ), ωB97M-V, r²SCAN+rVV10, in a triple-zeta basis, in PySCF, 5 runs (2 to 17 atoms): 9 to 239 s each on 8 vCPUs (AMD EPYC, Intel Xeon).", "CCSD(T) of a molecule or a capped cluster in a triple-zeta basis, with MP2 in a quadruple-zeta one, in PySCF, 4 runs (15 to 17 atoms): 565 to 1,166 s each on 16 vCPUs (AMD EPYC, Intel Xeon).", "CCSD(T) of a molecule or a capped cluster in a triple-zeta basis, with MP2 in a quadruple-zeta one, in PySCF (2 atoms): 6 s on 8 vCPUs (Intel Xeon)."]}